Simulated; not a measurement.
{"formula": "CsNpV2O8", "space_group": "C2/m", "property": "Bader charges", "method": {"name": "r²SCAN+U (U = 1 eV on Np and 1 eV on V), with Bader's analysis of the density", "program": "our DFT code", "known_error": "In our tests on over 100 crystals, our DFT code's and VASP's mean charges of an element differed by 0.01 e in the median, and by about 0.3 e at most, in perchlorates, where our DFT code's match a calculation with all the electrons."}, "notes": ["Sites are numbered by element in the order of the structure's list, and are given only where an element's atoms differ by 0.05 e or more.", "A Bader charge is not an oxidation state: in a salt it's usually smaller, and in an alloy it also counts how the atoms share the space.", "Our own script averages the atoms' charges, and gives any maximum of the density on a bond between two like atoms of a non-metal or metalloid to those atoms.", "The values leave out spin–orbit coupling.", "The remaining notes are on the crystal's structure and ground state.", "The ground state's moments on neptunium are the spins alone, without the orbital moments that spin–orbit coupling brings. The real moments on neptunium, and their order, may be quite different, or they may vanish.", "r²SCAN+U can choose the wrong magnetic order, or give one to a crystal that really has none."], "caution": "The crystal's structure or ground state is in some doubt; see the notes after the results.", "structure": {"cell": {"a": 9.755, "b": 5.852, "c": 8.526, "beta": 92.45}, "sites": [["Cs", "2a", 0, 0, 0], ["Np", "2c", 0, 0, 0.5], ["V", "4i", 0.3518, 0, 0.7158], ["O", "4i", 0.1913, 0, 0.607], ["O", "4i", 0.3266, 0, 0.9016], ["O", "8j", 0.058, 0.2564, 0.3308]], "relaxed_in": "r²SCAN+U (U = 1 eV on Np and 1 eV on V)", "starting_structure": "a calculated one from the Alexandria database"}, "values": {"mean_charges_e": {"Cs": 0.92, "Np": 2.85, "V": 2.28, "O": -1.04}, "charges_of_unlike_sites_e": {"O1": -1.08, "O2": -0.9, "O3": -1.1}, "mean_basin_volumes_Å3": {"Cs": 37.5, "Np": 15.4, "V": 7.9, "O": 18.8}}, "ground_state": {"method": "r²SCAN+U", "program": "our DFT code", "energy_above_hull_meV_per_atom": 15, "magnetic_order": "ferromagnetic", "kind_of_order_is_decided_in_this_method": false}, "notes_on_the_results": {"notes": ["The basins leave out 10% of the cell, where the density is under 0.001 electrons per bohr³.", "The remaining notes are on the crystal's structure and ground state.", "The magnetic order is undecided, since the lowest states are too close to rank with confidence."]}, "run_times": {"this_property": ["Our DFT code, r²SCAN+U single point with Bader charges (12 atoms, 192 k-points, spin-polarised): 75 s on 16 vCPUs (Intel Xeon)."]}}